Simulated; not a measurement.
{"formula": "Zn(H2PO2)2", "space_group": "Pmma", "property": "relaxed structure and formation energy", "method": {"name": "r²SCAN+rVV10", "program": "dft", "known_error": "On layered crystals in our tests, it missed measured formation enthalpies by 0.08 eV per atom and volumes by 1.9% on average. Its competing phases and elements may have used any of our builds. Put on one zero, their energies agreed within 0.13 meV per atom in nine of ten, but about one magnetic run in fifty ended in another state."}, "notes": ["A learned potential took the relaxation's first steps, and DFT finished it. No distortion of lower symmetry was looked for, except any that an order of spins or orbitals brings, so the crystal may be unstable against one.", "The hull is built from a list of measured and predicted phases of these elements, in the same method. Most of those were relaxed by a learned potential and then loosely by DFT, which in a few left the potential's cell as it was.", "The formation energy leaves out zero-point energy, which matters with so much hydrogen.", "A label such as H1 counts that element's sites, in the structure's order.", "The formation energy is relative to hcp Zn, H₂ molecules, black P (measured enthalpies usually start from red P or else from white P, which lies higher) and O₂ molecules.", "Our list of phases has no other structure of this formula, so none was compared.", "The gap in r²SCAN+rVV10 is typically 20 to 30% too narrow, by our tests."], "structure": {"cell": {"a": 6.372, "b": 5.358, "c": 7.234}, "sites": [["Zn", "2a", 0, 0, 0], ["H", "4j", 0.0736, 0.5, 0.2624], ["H", "4k", 0.25, 0.2074, 0.5], ["P", "2e", 0.25, 0, 0.6196], ["P", "2f", 0.25, 0.5, 0.1456], ["O", "4i", 0.0461, 0, 0.7271], ["O", "4k", 0.25, 0.2612, 0.0318]], "relaxed_in": "r²SCAN+rVV10", "before_relaxation": {"source": "a calculated one from the Materials Project", "space_group": "Pmma", "cell": {"a": 6.558, "b": 5.477, "c": 7.507}, "sites": [["Zn", "2a", 0, 0, 0], ["H", "4j", 0.0772, 0.5, 0.2541], ["H", "4k", 0.25, 0.2017, 0.5094], ["P", "2e", 0.25, 0, 0.6278], ["P", "2f", 0.25, 0.5, 0.1417], ["O", "4i", 0.0504, 0, 0.7328], ["O", "4k", 0.25, 0.2623, 0.0335]]}}, "values": {"formation_energy_eV_per_atom": -1.231, "energy_above_hull_meV_per_atom": 47, "cohesive_energy_eV_per_atom": 3.91, "band_gap_eV": 4.64, "gap_is_direct": false, "least_direct_gap_eV": 4.84, "density_g_per_cm3": 2.63, "volume_Å3_per_atom": 11.23, "magnetic_order": "none", "dimensions_of_bonding": 2, "is_polar": false, "nearest_neighbours_Å": {"H–P": 1.41, "P–O": 1.51, "Zn–O": 2.0}, "neighbours": {"Zn": "6 O (2 at 2.00 and 4 at 2.13 Å) [ZnO₆ octahedron, angles 82 to 98°]", "H1 and H2": "1 P at 1.41 Å", "P1 and P2": "2 H at 1.41 Å and 2 O at 1.51 to 1.52 Å (O–P–O 114 to 118°)", "O1": "1 P at 1.51 Å and 1 Zn at 2.00 Å (P–O–Zn 129°)", "O2": "1 P at 1.52 Å and 2 Zn at 2.13 Å"}, "shortest_distances_of_other_pairs_Å": {"Zn–Zn": 3.19}, "lowest_mixture_of_other_formulas": [{"formula": "Zn(H2PO4)2·2H2O", "space_group": "P2_1/c", "share_of_atoms": 0.764, "formation_energy_eV_per_atom": -1.606, "structure_is_from": "the Materials Project"}, {"formula": "ZnP2", "space_group": "P4_32_12", "share_of_atoms": 0.164, "formation_energy_eV_per_atom": -0.312, "structure_is_from": "the Materials Project"}, {"formula": "H2", "space_group": "I4/mmm", "share_of_atoms": 0.073, "formation_energy_eV_per_atom": -0.004, "structure_is_from": "the Materials Project"}], "energy_above_that_mixture_meV_per_atom": 47}, "notes_on_the_results": {"notes": ["Through its 6 O, Zn shares edges with 2 Zn, and corners with 6 P. Through its 2 H and 2 O, P1 shares corners with 2 Zn. Through its 2 H and 2 O, P2 shares corners with 4 Zn.", "The strongest bonds, judged by their lengths, form layers, and the shortest contact between those is H–H at 2.58 Å. Between atoms other than H it is P–O at 3.14 Å.", "The relaxed crystal is itself among the listed phases, one from the Materials Project, and the Materials Project or the COD lists a sample in its space group.", "No moments survive from a start with parallel spins.", "The band gap is indirect, from the zone-boundary point k = (0, 0, 0.5) to Γ. The least direct gap lies at a point near k = (0, 0, 0.12). Here k is in the reciprocal axes of the conventional cell."]}, "run_times": {"relaxation_and_ground_state": ["r²SCAN+rVV10 single point (22 atoms, 48 k-points, spin-polarised): 14 s on 4 vCPUs (Intel Xeon 6975P-C).", "r²SCAN+rVV10 relaxation, 2 runs (22 atoms): 19 s (160 k-points, 2 steps) and 44 s (48 k-points, 9 steps) on 4 vCPUs (Intel Xeon).", "r²SCAN+rVV10 single point with band energies, 3 runs (22 atoms, 48 k-points): from 7 s (bands at 15 k-points) to 28 s (bands at 72 k-points) on 4 vCPUs, summing to 42 s.", "Together these used 7.9 vCPU-minutes."]}}